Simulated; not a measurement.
{"formula": "Gd2V2O7", "space_group": "Fd-3m", "property": "surface energy and work function", "of": {"face": "(1 1 0)", "terminations": ["GdVO3, with 2 O at 1.44 Å beneath it as cut", "2 O, with GdV at 0.34 Å beneath it as cut"]}, "method": {"name": "r²SCAN on a slab", "program": "dft", "known_error": "In our r²SCAN tests on four faces of Fe and Ni, work functions were 0.25 to 1.0 eV too low, and Fe's mean surface energy matched measurement; other magnets' are untested."}, "notes": ["The slab was started in the crystal's magnetic order, and no other was tried at the face.", "The surface stress is rough: in our test on one face of a metal, it went from 0.8 to 1.9 N/m with the mesh and the thickness.", "The moments are sizes, for each element's outermost atoms, however deep those lie. Each is within a sphere whose radius is about 0.4 of its atom's shortest bond, so a change in that bond at the face changes the value by that alone.", "The cut breaks 11.1 Gd–O (2.18 to 2.49 Å) and 8.4 V–O (1.95 Å) bonds per nm², for the two new faces together.", "The slab's two sides differ, so its energy and stress are their means, and any pair of numbers is in the order of the terminations.", "The slab's atoms weren't shaken in DFT, so any distortion that orders the orbitals at the face may have been missed. In our tests with a U on six faces whose ions have a choice of orbitals, shaking lowered two surface energies, by 12 and 23%.", "The slab is bare and stoichiometric. A learned potential (PET-OMat, with Tb for Gd) chose its cut and starting positions, from which r²SCAN relaxed it, with its middle held. A reconstruction may have been missed, and no other thickness was tried.", "The remaining notes are on the crystal's structure and ground state.", "Without a U, r²SCAN can turn an insulating oxide or halide with moments into a metal.", "r²SCAN can give a metal moments that are too large, or that the real one lacks, and can choose the wrong order."], "caution": "Some of these results are doubtful; see the notes after them.", "structure": {"origin_choice": 2, "cell": {"a": 10.082}, "sites": [["Gd", "16c", 0, 0, 0], ["V", "16d", 0.5, 0.5, 0.5], ["O", "8a", 0.125, 0.125, 0.125], ["O", "48f", 0.4225, 0.125, 0.125]], "relaxed_in": "r²SCAN", "starting_structure": "a calculated one from the Alexandria database", "slab": {"atoms": 66, "thickness_A": 10.7, "surface_cell": {"a": 7.13, "b": 10.08, "gamma": 90.0}}}, "values": {"mean_surface_energy_J_per_m2": 1.04, "work_function_eV": [3.73, 3.42], "mean_tensile_surface_stress_averaged_over_directions_N_per_m": 1.3, "outer_atoms_move_out_from_slab_middle_A": [{"O": {"least": -0.08, "greatest": 0.32}, "Gd": -0.21, "V": -0.17}, {"O": 0.02}], "moment_within_spheres_of_topmost_atoms_μB": [{"Gd": 6.81, "V": 1.03}, {"Gd": 6.8, "V": {"least": 0.07, "greatest": 0.7}}], "their_moment_within_spheres_in_the_crystal_μB": [{"Gd": 6.81, "V": 0.85}, {"Gd": 6.81, "V": 0.84}]}, "ground_state": {"method": "r²SCAN", "program": "dft", "energy_above_hull_meV_per_atom": 72, "magnetic_order": "ferrimagnetic"}, "notes_on_the_results": {"notes": ["In r²SCAN+U (U = 1 eV on V) the crystal has a gap of 0.40 eV. Here it's relaxed and cut without the U, which our slabs keep only for closed shells, or for magnets with a clear gap. The slab's d or f electrons may still have settled in other orbitals than the crystal's, which isn't checked directly.", "The remaining notes are on the crystal's structure and ground state.", "Learned potentials relaxed some other structures of this formula and put them higher, and DFT didn't calculate them, so one may still be lower."]}, "run_times": {"this_property": ["The learned potential PET-OMat, first guess at the structure, which DFT may not use (22 atoms): 8 s on 4 vCPUs (Intel Xeon).", "The learned potential PET-OMat, screening and relaxations of candidate slabs, 5 runs: from 9 s (at most 96 atoms) to 3.0 min (at most 148 atoms, 3 faces) on 16 vCPUs (Intel Xeon), summing to 8.8 min.", "r²SCAN relaxation in a fixed cell, 2 runs (spin-polarised, cell with vacuum): 3.4 min (44 atoms, 36 k-points, 9 steps) and 6.8 min (66 atoms, 24 k-points, 11 steps) on 16 vCPUs (AMD EPYC).", "r²SCAN relaxation in a fixed cell, 2 runs (110 atoms, 18 k-points, spin-polarised, cell with vacuum, 7 steps): 9.6 to 17 min each on 32 vCPUs.", "r²SCAN single point, 5 runs (spin-polarised): from 3.0 min (44 atoms, 64 k-points, cell with vacuum) to 17 min (22 atoms, 928 k-points) on 16 vCPUs, summing to 35 min.", "r²SCAN single point, 2 runs (110 atoms, 32 k-points, spin-polarised, cell with vacuum): 7.5 to 15 min each on 32 vCPUs.", "Together these used 41 vCPU-hours.", "These runs were for 4 cuts of its faces together."]}}